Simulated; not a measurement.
{"formula": "LaMoO4Br", "space_group": "Pc", "property": "elastic stiffness", "method": {"name": "r²SCAN, from the stresses under strains of about 1% with the atoms relaxed, at 0 K", "program": "dft", "known_error": "In our tests of r²SCAN on semiconductors and insulators without moments, the bulk modulus was typically 6% from the measured one (167 crystals), and the shear modulus 4%, mostly too high (57)."}, "notes": ["The constants are the independent ones, in Voigt's notation, with x along a and y in the plane of a and b.", "The first three moduli are a polycrystal's, as Hill's means of Reuss's and Voigt's bounds, and they give the sound speeds and the Debye temperature. The hydrostatic bulk modulus is a single crystal's, in the limit of zero pressure. The minimum conductivity is Cahill's estimate of what vibrations alone would carry in the same solid fully disordered, at high temperature, and isn't the crystal's.", "An elastically stable crystal can still have unstable vibrations.", "The remaining notes are on the crystal's structure and ground state.", "The gap in r²SCAN is typically 20 to 30% too narrow, by our tests."], "structure": {"cell": {"a": 9.854, "b": 5.863, "c": 8.11, "beta": 90.06}, "sites": [["La", "2a", 0, 0.0457, 0], ["La", "2a", 0.4366, 0.4533, 0.2489], ["Mo", "2a", 0.5788, 0.0029, 0.0353], ["Mo", "2a", 0.8578, 0.4933, 0.7851], ["O", "2a", 0.4915, 0.2673, 0.52], ["O", "2a", 0.4952, 0.261, 0.9701], ["O", "2a", 0.5677, 0.0612, 0.2484], ["O", "2a", 0.6839, 0.491, 0.7425], ["O", "2a", 0.7527, 0.0147, 0.4951], ["O", "2a", 0.8683, 0.4372, 0.9985], ["O", "2a", 0.9411, 0.2327, 0.2703], ["O", "2a", 0.9456, 0.239, 0.7211], ["Br", "2a", 0.1903, 0.4985, 0.9974], ["Br", "2a", 0.2462, 0.0009, 0.2475]], "relaxed_in": "r²SCAN", "starting_structure": "a calculated one from the Materials Project"}, "values": {"bulk_modulus_GPa": 69.8, "shear_modulus_GPa": 30.5, "young_modulus_GPa": 79.9, "poisson_ratio": 0.31, "elastically_stable": true, "elastic_constants_GPa": {"C11": 134, "C12": 30.2, "C13": 47.5, "C22": 101, "C23": 63.6, "C33": 116, "C44": 53.9, "C55": 25.4, "C66": 17.7, "C15": 0.1, "C25": -0.3, "C35": 0.0, "C46": 0.0}, "density_g_per_cm3": 5.37, "hydrostatic_bulk_modulus_GPa": 69.1, "bulk_modulus_bounds_GPa": [69.1, 70.4], "shear_modulus_bounds_GPa": [27.6, 33.4], "universal_anisotropy_index": 1.1, "bulk_over_shear_modulus": 2.29, "young_moduli_along_x_y_z_GPa": [114, 66.5, 70.0], "linear_compressibilities_along_x_y_z_per_TPa": [4.95, 6.49, 3.03], "longitudinal_sound_speed_km_per_s": 4.54, "transverse_sound_speed_km_per_s": 2.38, "mean_sound_speed_km_per_s": 2.67, "debye_temperature_K": 310, "minimum_lattice_thermal_conductivity_W_per_m_K": 0.79}, "ground_state": {"method": "r²SCAN", "program": "dft", "energy_above_hull_meV_per_atom": 0, "magnetic_order": "none"}, "run_times": {"this_property": ["r²SCAN relaxation in a fixed cell for the elastic constants, 9 runs (28 atoms, 48 k-points): from 31 s (3 steps) to 73 s (6 steps) on 16 vCPUs (AMD EPYC), summing to 8.8 min."]}}